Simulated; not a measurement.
{"formula": "NaCuZr2Se5", "space_group": "Cmcm", "property": "relaxed structure and formation energy", "method": {"name": "r²SCAN", "program": "dft", "known_error": "On compounds other than oxides and halides in our tests, it missed measured formation enthalpies by 0.06 eV per atom and volumes by 1.6% on average. Its competing phases and elements may have used any of our builds. Put on one zero, their energies agreed within 0.13 meV per atom in nine of ten, but about one magnetic run in fifty ended in another state."}, "notes": ["A learned potential took the relaxation's first steps, and DFT finished it. No distortion of lower symmetry was looked for, except any that an order of spins or orbitals brings, so the crystal may be unstable against one.", "The hull is built from a list of measured and predicted phases of these elements, in the same method. Most of those were relaxed by a learned potential and then loosely by DFT, which in a few left the potential's cell as it was.", "In our tests the cohesive energies of 22 transition metals missed by 0.4 eV per atom on average, and a compound carries its elements' errors in proportion.", "A label such as Se1 counts that element's sites, in the structure's order.", "The formation energy is relative to bcc Na, fcc Cu, ω-Zr (lower in r²SCAN than its usual form) and trigonal Se.", "Our list of phases has no other structure of this formula, so none was compared.", "r²SCAN puts Cu's and Ag's filled d levels too high, so such a compound's gap is typically 0.6 to 1.1 eV too narrow, and can close."], "caution": "Some of these results are doubtful; see the notes after them.", "structure": {"cell": {"a": 3.825, "b": 13.764, "c": 16.438}, "sites": [["Na", "4c", 0, 0.028, 0.25], ["Cu", "4c", 0, 0.3134, 0.25], ["Zr", "8f", 0, 0.2137, 0.599], ["Se", "4c", 0, 0.7021, 0.25], ["Se", "8f", 0, 0.1558, 0.0578], ["Se", "8f", 0, 0.4179, 0.1329]], "relaxed_in": "r²SCAN", "before_relaxation": {"source": "a guess, made by putting other elements into another crystal's structure, and relaxing or resizing it with learned potentials", "space_group": "Cmcm", "cell": {"a": 3.83, "b": 13.876, "c": 16.34}, "sites": [["Na", "4c", 0, 0.03, 0.25], ["Cu", "4c", 0, 0.314, 0.25], ["Zr", "8f", 0, 0.2106, 0.5982], ["Se", "4c", 0, 0.7041, 0.25], ["Se", "8f", 0, 0.1583, 0.0597], ["Se", "8f", 0, 0.4192, 0.1326]]}}, "values": {"formation_energy_eV_per_atom": -1.369, "energy_above_hull_meV_per_atom": 0, "cohesive_energy_eV_per_atom": 4.59, "band_gap_eV": 0.66, "gap_is_direct": false, "least_direct_gap_eV": 0.7, "density_g_per_cm3": 5.09, "volume_Å3_per_atom": 24.04, "magnetic_order": "none", "dimensions_of_bonding": 3, "is_polar": false, "nearest_neighbours_Å": {"Cu–Se": 2.4, "Zr–Se": 2.69, "Na–Se": 3.07}, "neighbours": {"Na": "8 Se (2 at 3.07, 4 at 3.11 and 2 at 3.62 Å) and 2 Cu at 3.52 Å", "Cu": "4 Se (2 at 2.40 and 2 at 2.45 Å) and 4 Zr at 3.16 Å [CuSe₄ tetrahedron, angles 103 to 112°]", "Zr": "6 Se at 2.69 to 2.74 Å and 2 Cu at 3.16 Å [ZrSe₆ octahedron, angles 87 to 96°]", "Se1": "2 Cu at 2.45 Å (103° apart), 2 Zr at 2.74 Å and 2 Na at 3.07 Å", "Se2": "3 Zr (1 at 2.70 and 2 at 2.71 Å) and 1 Na at 3.62 Å", "Se3": "1 Cu at 2.40 Å, 2 Zr at 2.69 Å and 2 Na at 3.11 Å"}, "shortest_distances_of_other_pairs_Å": {"Na–Na": 3.83, "Cu–Cu": 3.83, "Zr–Zr": 3.83}, "lowest_mixture_of_other_formulas": [{"formula": "NaCuZrSe3", "space_group": "Pnma", "share_of_atoms": 0.667, "formation_energy_eV_per_atom": -1.252, "structure_is_from": "the Materials Project"}, {"formula": "ZrSe2", "space_group": "P-3m1", "share_of_atoms": 0.333, "formation_energy_eV_per_atom": -1.577, "structure_is_from": "the Materials Project"}], "energy_above_that_mixture_meV_per_atom": -8}, "notes_on_the_results": {"notes": ["With a gap as narrow as this crystal's, r²SCAN can put the wrong valley lowest, as it does in Ge.", "Through its 8 Se, Na shares faces with 2 Na, edges with 3 Cu and 6 Zr, and corners with 2 Cu and 6 Zr. Through its 4 Se, Cu shares edges with 3 Na and 4 Zr, and corners with 2 Na and 2 Cu (Cu–Se–Cu 103°). Through its 6 Se, Zr shares edges with 3 Na, 2 Cu and 4 Zr, and corners with 3 Na and 1 Zr (Zr–Se–Zr 130°).", "The relaxed crystal is itself among the listed phases, one built by analogy with a form of NaCuHf₂Se₅.", "No moments survive from a start with parallel spins.", "The band gap is indirect, from Γ to the zone-boundary point k = (0, 1, 0). The least direct gap lies at Γ. Here k is in the reciprocal axes of the conventional cell."]}, "run_times": {"relaxation_and_ground_state": ["The learned potential PET-MAD, first guess at the structure, which DFT may not use (18 atoms): 16 s on 4 vCPUs (AMD EPYC).", "r²SCAN single point, 2 runs (18 atoms): 37 s (24 k-points, spin-polarised) and 46 s (120 k-points) on 4 vCPUs (Intel Xeon).", "r²SCAN single point (18 atoms, 160 k-points): 20 s on 16 vCPUs (Intel Xeon).", "r²SCAN relaxation (18 atoms, 48 k-points, 6 steps): 19 s on 16 vCPUs (Intel Xeon).", "r²SCAN single point with band energies (18 atoms, 54 k-points, bands at 84 k-points): 20 s on 16 vCPUs (AMD EPYC).", "r²SCAN single point with band energies (18 atoms, 54 k-points, bands at 8 k-points): 31 s on 4 vCPUs (Intel Xeon).", "Together these used 24 vCPU-minutes."]}}